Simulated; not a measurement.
{"formula": "C18H13FO2", "space_group": "P2_1", "property": "orbital make-up of the electronic states", "method": {"name": "r²SCAN+rVV10, with Löwdin's projections of the states", "program": "our DFT code", "known_error": "In our tests on 61 crystals, our DFT code and VASP agreed within 0.05 eV on a centre and 1 point on a share nine times in ten, but another choice of orbitals often changes a share by 10 to 60% of itself, and typically moves a centre by 0.1 eV, or by 0.3 for an early metal's d and 0.7 for a metal's p."}, "notes": ["Our DFT code projects the states on free atoms' orbitals, made orthogonal by Löwdin's method, and our own script averages over energy, so counts and shares are approximate.", "A shell's centre is the mean energy of the middle 80% of its filled states, over all its element's atoms, and its marks are the means around their 10% and 90% points. Its count includes its share of the bonds, so a formally empty shell has one too.", "Energies are from the valence-band top, and states are counted down to −12 eV. A shell may have gaps between its marks, so its centre is a mean and needn't be a level. Weight in a distant band can pull a mark far out, and the centre too.", "The shares of the highest filled and the lowest empty state are means over any states that are degenerate with them. Those within 0.3 eV can differ, since a flatter band nearby can outweigh that state.", "The rest of the states lies in shells that aren't named, such as most elements' outer s, or in no orbital, as between the atoms.", "The remaining notes are on the crystal's structure and ground state.", "In a crystal of molecules, the gap in r²SCAN+rVV10 was typically 35 to 45% narrower than by G₀W₀ in our tests."], "caution": "Some of these results are doubtful; see the notes after them.", "structure": {"cell": {"a": 9.014, "b": 6.147, "c": 11.929, "beta": 104.12}, "sites": [["C", "2a", 0.0122, -0.0252, 0.3286], ["C", "2a", 0.0417, 0.0713, 0.2313], ["C", "2a", 0.081, 0.0561, 0.4378], ["C", "2a", 0.1417, 0.2489, 0.2423], ["C", "2a", 0.17, 0.3445, 0.1356], ["C", "2a", 0.1808, 0.2323, 0.4496], ["C", "2a", 0.2115, 0.3286, 0.3525], ["C", "2a", 0.2357, 0.8209, 0.9983], ["C", "2a", 0.2378, 0.9071, 0.892], ["C", "2a", 0.2875, 0.5247, 0.1465], ["C", "2a", 0.3009, 0.6164, 0.0329], ["C", "2a", 0.3085, 0.7909, 0.816], ["C", "2a", 0.3124, 0.8731, 0.7065], ["C", "2a", 0.3708, 0.5, 0.9615], ["C", "2a", 0.3752, 0.584, 0.8522], ["C", "2a", 0.3795, 0.7575, 0.6332], ["C", "2a", 0.4432, 0.4668, 0.7757], ["C", "2a", 0.4441, 0.555, 0.6709], ["H", "2a", -0.0134, 0.0132, 0.1454], ["H", "2a", 0.0655, 0.3375, 0.6816], ["H", "2a", 0.0568, -0.0185, 0.5138], ["H", "2a", 0.1448, 0.1761, 0.918], ["H", "2a", 0.1789, 0.9094, 0.0543], ["H", "2a", 0.2345, 0.2958, 0.5345], ["H", "2a", 0.2591, 0.6526, 0.2017], ["H", "2a", 0.2898, 0.4651, 0.3634], ["H", "2a", 0.2621, 0.031, 0.6811], ["H", "2a", 0.3967, 0.455, 0.1948], ["H", "2a", 0.3837, 0.8189, 0.549], ["H", "2a", 0.4211, 0.3419, 0.9872], ["H", "2a", 0.4923, 0.3081, 0.8001], ["O", "2a", 0.1016, 0.274, 0.0409], ["O", "2a", 0.1716, 0.0986, 0.8537], ["F", "2a", 0.4905, 0.9409, 0.4017]], "relaxed_in": "r²SCAN+rVV10", "starting_structure": "a measured one from the Crystallography Open Database"}, "values": {"filled_shells": {"C 2p": {"electrons_per_atom": 2.8, "centre_eV": -5.48, "lower_mark_eV": -10.0, "upper_mark_eV": -1.7}, "H 1s": {"electrons_per_atom": 0.7, "centre_eV": -6.5, "lower_mark_eV": -10.4, "upper_mark_eV": -3.8}, "O 2p": {"electrons_per_atom": 4.6, "centre_eV": -4.94, "lower_mark_eV": -9.3, "upper_mark_eV": -1.6}, "F 2p": {"electrons_per_atom": 5.3, "centre_eV": -6.66, "lower_mark_eV": -9.9, "upper_mark_eV": -3.9}}, "shares_within_0.3_eV_of_the_valence_band_top_percent": {"C 2p": 83, "O 2p": 15, "F 2p": 1, "the rest": 1}, "shares_within_0.3_eV_of_the_conduction_band_bottom_percent": {"C 2p": 75, "O 2p": 18, "H 1s": 3, "the rest": 3}, "shares_of_the_highest_filled_state_percent": {"C 2p": 81, "O 2p": 18, "the rest": 1}, "shares_of_the_lowest_empty_state_percent": {"C 2p": 76, "O 2p": 18, "H 1s": 3, "the rest": 4}}, "ground_state": {"method": "r²SCAN+rVV10", "program": "our DFT code", "energy_above_hull_meV_per_atom": 197, "magnetic_order": "none"}, "notes_on_the_results": {"notes": ["What a shell has below the lowest energy that is counted, as in the 2s bands of N, O and F, is left out, so its count can be short. That limit may run through a band here, so the marks and centres of C 2p and H 1s may depend on it.", "The remaining notes are on the crystal's structure and ground state.", "Its volume ends 6% smaller than in the measured structure from which it began. The calculation leaves out thermal and zero-point expansion."]}, "run_times": {"this_property": ["Our DFT code, r²SCAN+rVV10 single point with density of states (68 atoms, 36 k-points, 315-point k-mesh for the density of states): 6.5 min on 16 vCPUs (Intel Xeon)."]}}